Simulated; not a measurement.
{"material": "amorphous Hf₆₀Y₃₄Nb₆ oxide", "nominal_atomic_percent": {"Hf": 20.98, "Nb": 2.1, "O": 65.03, "Y": 11.89}, "how_its_cells_were_made": "The learned potential PET-MAD-S 1.6 cooled 6 melts of about 100 atoms (starting temperature 4200 to 4500 K) at 93 to 300 K/ps, with its pressure corrected to DFT's, to 45% of their starting temperature, and then to 300 K in a few ps. VASP, in r²SCAN+rVV10 without spin, then relaxed each glass's atoms and volume at 0 K. Springs kept the hot anions from pairing. So fast a quench leaves more disorder than a real glass has, and the composition may really crystallise or unmix.", "cell": "Number 5 of 6. One cell's values scatter about the glass's.", "atoms_in_the_cell": {"Hf": 21, "Nb": 2, "O": 65, "Y": 12}, "structure": {"method": "A learned potential's quench, last relaxed in r²SCAN+rVV10 by our DFT code.", "cubic_cell_side_angstrom": 10.783, "positions_angstrom": {"Hf": [[3.64, 6.4, 7.87], [7.52, 7.28, 3.61], [5.94, 3.8, 3.85], [1.62, 8.07, 2.77], [3.94, 5.43, 0.67], [3.55, 9.21, 5.9], [6.3, 8.03, 10.16], [1.04, 1.16, 5.87], [10.43, 3.44, 7.93], [10.53, 0.61, 2.48], [8.25, 5.15, 6.04], [4.65, 8.91, 1.82], [7.64, 5.38, 0.47], [9.39, 4.42, 2.76], [0.91, 9.3, 7.92], [0.63, 5.46, 10.53], [5.56, 1.0, 5.85], [4.3, 6.49, 4.16], [0.64, 6.17, 5.35], [8.36, 1.97, 5.31], [6.58, 8.22, 7.02]], "Nb": [[4.98, 2.06, 0.96], [9.52, 7.28, 8.48]], "O": [[9.92, 1.8, 9.19], [5.19, 9.86, 6.9], [2.69, 8.27, 7.7], [10.17, 2.25, 6.07], [8.22, 3.79, 4.41], [4.49, 9.01, 10.49], [8.58, 6.43, 2.07], [8.56, 8.91, 3.06], [4.19, 2.57, 2.6], [6.5, 5.67, 4.67], [2.94, 6.27, 9.81], [9.08, 0.5, 4.1], [7.21, 4.23, 2.11], [9.1, 6.6, 4.83], [2.27, 6.23, 3.89], [0.22, 9.45, 2.07], [3.82, 1.17, 10.55], [0.99, 3.74, 9.54], [6.57, 1.61, 4.05], [7.46, 0.62, 6.51], [4.87, 3.66, 0.03], [0.57, 8.06, 4.5], [1.33, 1.48, 1.53], [4.05, 0.17, 4.9], [4.53, 4.61, 7.96], [3.37, 7.24, 1.54], [9.61, 2.51, 2.28], [9.91, 5.4, 8.91], [0.7, 7.09, 1.2], [7.09, 8.62, 5.12], [4.98, 0.05, 2.21], [7.75, 6.42, 7.47], [2.19, 5.54, 6.61], [9.83, 9.12, 9.3], [6.76, 1.67, 1.18], [3.41, 8.53, 3.98], [0.56, 7.3, 9.43], [8.24, 7.18, 10.18], [6.72, 9.02, 1.1], [10.24, 4.89, 6.42], [5.62, 7.58, 3.03], [6.84, 1.31, 9.29], [2.25, 2.41, 4.77], [9.75, 4.62, 0.71], [5.84, 6.26, 0.27], [8.53, 8.71, 7.24], [0.25, 4.74, 3.8], [4.59, 7.31, 6.05], [9.04, 0.14, 1.07], [1.6, 10.27, 9.52], [2.68, 9.59, 1.73], [0.99, 0.18, 4.07], [5.98, 3.06, 5.89], [10.42, 10.5, 6.83], [10.75, 7.6, 6.95], [7.57, 3.94, 9.96], [4.6, 1.69, 7.53], [4.11, 4.46, 4.78], [8.27, 3.43, 7.2], [2.13, 10.42, 6.67], [2.13, 4.61, 1.07], [6.82, 9.44, 8.83], [5.38, 7.3, 8.48], [4.61, 5.09, 2.56], [1.5, 2.38, 7.5]], "Y": [[7.29, 10.77, 2.57], [8.62, 2.28, 0.18], [2.94, 0.65, 3.05], [1.56, 1.65, 10.09], [9.4, 8.53, 1.01], [3.31, 3.45, 6.59], [2.29, 8.38, 10.55], [5.05, 0.06, 9.0], [8.6, 10.78, 8.37], [2.38, 4.07, 3.23], [6.29, 3.26, 8.32], [9.48, 9.12, 5.22]]}}, "density": {"method": "The volume that VASP's r²SCAN+rVV10 gave after the learned potential's quench.", "known_error": "It was 4% from the measured density (root mean square) in 45 oxide glasses and dense films.", "g_per_cm3": 8.0}, "thermal_conductivity": {"method": "Calculated by the harmonic theory of Allen and Feldman, in r²SCAN+rVV10 without spin, by our plane-wave PAW DFT code. That relaxed the cell's atoms again at its volume, to 0.003 eV/Å, and found its force constants by perturbation theory, at 500 eV and Γ. They were interpolated to 4×4×4 wavevectors, with the long-ranged forces of the Born charges. A mode's diffusivity sums its couplings to the others by the heat flux, and we gave that sum's delta function a Gaussian's standard deviation of 1.1 meV, which is four spacings of the lower half of the modes. The modes have Bose–Einstein statistics, and the structure is frozen at every temperature. Anharmonicity, the long free paths of sound waves, any electrons' heat and a film's interfaces are left out.", "known_error": "It usually reads low, and it failed its check on films. For about 55 bulk oxide glasses at room temperature, it gave a median 0.8 of the measured value, and 0.65 to 1.1 for eight in ten. About a quarter of those were measured as diffusivities, which we multiplied by our own heat capacities. For 19 oxide and nitride films the median was 0.8 too, but that range was 0.5 to 1.6, and it predicted the changes between one laboratory's films no better than assuming none. In–Zn and In–Ga–Zn oxides read 0.45 to 0.75, and no oxide of Hf or Zr could be checked. Other temperatures are nearly unchecked, and the cold values can be much lower still, as Si₃N₄'s was at 100 K.", "at_300_k_w_per_m_k": 0.905, "along_x_y_and_z_at_300_k_w_per_m_k": [0.919, 0.887, 0.91], "by_temperature_w_per_m_k": {"100 K": 0.458, "150 K": 0.629, "200 K": 0.754, "250 K": 0.843, "300 K": 0.905, "400 K": 0.982, "500 K": 1.02, "600 K": 1.05}}, "dielectric_response": {"method": "Perturbation theory in r²SCAN+rVV10 by our DFT code, on a shifted 2×2×2 mesh, with the ions' part from the harmonic modes at Γ. One soft mode can dominate that part in a cell.", "known_error": "These weren't themselves checked against measurements. In 356 oxide cells both constants were a median 2% above those of a method in VASP, whose static constant erred by about 25% against measured oxides. That one was 1.6 to 1.8 times too high for five of nine films with much La or Zr, and only 0.4 to 0.6 of the four highest measured constants, those of Nb₂O₅, SrTa₂O₆, LaLuO₃ and a bismuth borate.", "electronic_dielectric_constant": 4.39, "static_dielectric_constant": 24.7, "mean_born_charges_e": {"Hf": 4.97, "Nb": 5.57, "O": -2.5, "Y": 3.94}}, "notes_on_the_results": {"remarks": ["1 of the 6 melts showed Bragg peaks at first, and ended amorphous only when cooled again, faster."]}, "run_times": ["r²SCAN+rVV10 relaxation, perturbation theory with a field and Allen–Feldman sums in our DFT code (100 atoms): 767 s on 16 vCPUs (AMD EPYC)."]}